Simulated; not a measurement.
{"material": "amorphous SiO₂/largely crystalline HfO₂ with an oxide layer of 50% B and 50% La", "family": "dipole layers between amorphous silica and largely crystalline hafnia", "design": {"dopant": "B", "codopant": "La", "share": 50}, "added_cations_1e14_per_cm2": {"B": 3.63, "La": 3.63}, "method": "Learned potentials made this structure. NEP89 quenched the two films, and PET-MAD relaxed them, and then, with every mass set to 25 u, melted the middle of the stack at 5000 K, held it at 3200 K for 4.5 ps, cooled it to 1400 K in 9 ps and then to 100 K, and relaxed it. r²SCAN at 500 eV (PAW, Γ point, dipole correction) then relaxed it for up to 12 steps, towards 0.12 eV/Å. Atoms tagged 0 stayed where the potentials put them, and those tagged 2 moved as one body. The undoped stacks' and crystalline oxides' values were calculated beforehand in the DFT code, with the same PAW files. A threshold shift is the vacuum step of a blank, which is the same stack with a layer of HfO₂, less this stack's.", "check_against_measurements": "This method missed its check: for six elements, differences between mean shifts were 0.32 V off, where 0.25 was allowed and predicting no change gives 0.44. That supports a large change's direction, and not its size. The other quantities are unchecked.", "limits": "There is no silicon channel, gate metal or fixed charge, and the layer was put at the interface by hand. The potentials have no explicit long-range electrostatics. PET-MAD's energies favour large dipoles more than r²SCAN's do, so it probably exaggerates differences between layers. The slab's free faces can set its gap. The melt's height is fixed by an assumed volume for each oxide, which the added thickness mostly repeats.", "note": "This is one small glass. Its step scatters from glass to glass by 0.6 to 1.2 V, depending on the layer, so only the mean of many is a prediction. A state's shares are as the DFT code divides it among the atoms, and another division would give other shares.", "zero_of_the_shifts": "The blank only adds HfO₂ to HfO₂, which should shift nothing, yet its vacuum step lies 0.26 ± 0.05 V from that of the stack with no layer, for an unknown cause. So the zero of these shifts is unsure by about that much, and those from the blank were mostly more negative than the measured ones.", "threshold_shift_of_all_cells_V": {"mean": -0.439, "standard_error": 0.071, "cells": 127, "mean_from_the_stack_with_no_layer": -0.179}, "r2SCAN": {"vacuum_step_hafnia_less_silica_eV": 1.0, "slab_gap_eV": 3.135, "highest_filled_state_shares": {"O": 0.95, "Si": 0.0, "Hf": 0.04, "La": 0.01, "B": 0.0}, "lowest_empty_state_shares": {"O": 0.68, "Si": 0.31, "Hf": 0.0, "La": 0.0, "B": 0.0}, "threshold_shift_V": -2.414, "largest_force_left_eV_per_angstrom": 0.514, "dopants": {"B": {"effective_coordination_number": 2.94, "oxygen_bond_angstrom": 1.373, "share_of_its_oxygens_on_Si": 0.5, "share_of_its_oxygens_on_Hf": 0.33}, "La": {"effective_coordination_number": 6.58, "oxygen_bond_angstrom": 2.506, "share_of_its_oxygens_on_Si": 0.25, "share_of_its_oxygens_on_Hf": 0.75}}, "Si_O_Si_bridges": 42, "oxygens_on_one_Si": 11, "O_O_bonds": 0}, "structure_from_the_learned_potentials": {"cell_angstrom": [10.5, 10.5, 29.0], "elements": "O O O O O Si Si O Si Si Si O Si Si O O O Si O Si Si O O Si Si Si O O O O O Si O O O O O O O O Si O O O Si O O O O O O O O Si O O O Si Si O Si Si Si O Si O Si O O O O O Hf O O O Hf O Hf O O O O O O O Hf O O O Hf Hf O O O O Hf O O O O O O Hf Hf O Hf O Hf O O Hf O O Hf Hf O O Hf O Hf O Hf O Hf O Hf O O Hf O Hf O O Hf O O O O O O O Hf Hf O La B O O O La O B O O O O O B O B La O La", "tags": "10101100000011110010110100110001001100111010000101011100101101001011011021122222121211221221222121211111111222211122211221121112221212122121121111111111111111111111", "positions_angstrom": [[9.596, 7.447, 10.474], [6.463, 9.793, 5.204], [3.485, 5.318, 12.533], [7.145, 3.904, 5.585], [4.736, 4.209, 10.38], [9.275, 0.822, 8.942], [5.062, 9.721, 6.042], [4.737, 3.018, 6.128], [2.286, 0.317, 6.122], [1.471, 7.931, 7.39], [6.609, 5.971, 8.477], [3.157, 4.156, 7.858], [8.329, 6.007, 14.078], [8.733, 6.151, 10.857], [1.168, 8.179, 9.005], [7.339, 4.774, 14.473], [5.326, 6.929, 8.102], [5.747, 4.28, 6.32], [9.616, 6.109, 14.968], [3.699, 2.698, 7.318], [0.131, 8.702, 10.148], [2.506, 5.542, 10.042], [3.79, 0.089, 5.486], [1.237, 2.365, 14.038], [8.681, 3.822, 6.153], [6.807, 9.943, 8.471], [9.752, 9.962, 9.648], [6.74, 8.155, 12.028], [4.597, 8.189, 5.932], [6.177, 4.528, 7.87], [0.676, 4.201, 8.497], [4.176, 2.666, 10.027], [8.748, 3.639, 7.772], [8.982, 10.395, 5.265], [0.265, 2.971, 15.132], [7.073, 6.384, 10.089], [1.889, 9.407, 6.833], [8.011, 6.479, 7.756], [9.715, 2.208, 9.688], [7.627, 0.748, 8.97], [2.155, 4.24, 9.134], [4.516, 2.015, 8.536], [4.938, 8.125, 13.944], [9.978, 0.842, 7.481], [9.97, 1.032, 5.865], [5.452, 10.163, 7.581], [8.366, 7.775, 5.442], [2.538, 2.912, 10.016], [2.732, 6.909, 7.138], [0.792, 9.261, 11.523], [0.962, 0.732, 5.257], [1.958, 9.722, 13.816], [4.737, 1.692, 11.159], [1.517, 10.432, 12.404], [9.45, 2.54, 5.506], [2.49, 1.681, 6.995], [4.671, 6.904, 10.797], [7.912, 9.303, 5.783], [6.053, 7.716, 10.676], [6.324, 8.94, 9.67], [9.066, 6.73, 6.497], [3.852, 5.476, 10.99], [4.341, 6.862, 6.793], [4.889, 5.607, 5.888], [6.454, 8.434, 13.618], [9.337, 5.275, 5.815], [9.723, 3.699, 9.047], [6.913, 9.931, 14.089], [0.046, 7.358, 6.827], [8.517, 5.938, 12.411], [9.169, 4.794, 10.118], [7.828, 9.237, 7.417], [9.564, 9.323, 22.256], [4.098, 2.243, 20.133], [3.789, 5.842, 19.991], [0.176, 0.573, 21.977], [6.895, 7.572, 23.347], [5.744, 2.323, 23.786], [4.304, 2.321, 22.267], [2.936, 9.314, 23.729], [9.02, 7.758, 18.022], [0.492, 5.823, 23.792], [9.262, 0.15, 18.079], [5.744, 5.826, 23.786], [6.67, 0.628, 18.103], [6.883, 9.323, 19.846], [6.896, 4.074, 23.352], [2.934, 5.818, 23.74], [1.623, 9.44, 19.958], [0.177, 4.071, 21.98], [9.561, 2.323, 22.259], [2.794, 7.697, 19.679], [2.898, 0.571, 21.781], [5.424, 4.071, 21.97], [2.935, 2.313, 23.745], [2.43, 5.544, 14.63], [9.562, 5.823, 22.255], [6.62, 4.053, 17.674], [0.492, 2.32, 23.796], [0.38, 8.597, 16.465], [5.01, 5.701, 16.242], [4.146, 9.29, 20.087], [1.132, 7.244, 18.759], [5.266, 0.308, 15.098], [2.682, 3.886, 19.536], [6.816, 2.442, 19.808], [0.114, 9.049, 18.659], [5.425, 7.569, 21.961], [4.307, 5.819, 22.266], [2.902, 7.559, 21.781], [8.183, 2.327, 23.724], [7.867, 7.43, 19.663], [2.337, 1.403, 14.85], [5.509, 2.173, 15.888], [1.644, 7.568, 23.366], [1.642, 4.068, 23.372], [8.152, 4.073, 21.767], [6.406, 7.497, 18.178], [5.218, 5.833, 18.367], [8.152, 0.577, 21.767], [6.892, 0.574, 23.35], [9.306, 2.301, 20.094], [2.783, 0.569, 19.626], [8.183, 9.324, 23.717], [5.408, 2.242, 18.437], [1.634, 2.137, 19.346], [8.052, 0.608, 19.644], [2.899, 4.061, 21.788], [0.493, 9.321, 23.793], [4.309, 9.319, 22.258], [1.325, 10.463, 17.51], [1.644, 0.569, 23.368], [1.486, 4.468, 18.139], [0.18, 7.574, 21.972], [8.169, 4.06, 19.567], [5.744, 9.323, 23.78], [8.184, 5.827, 23.719], [9.346, 9.26, 20.211], [8.154, 7.571, 21.765], [6.699, 5.621, 19.756], [9.237, 5.819, 20.112], [5.422, 0.573, 21.965], [6.068, 4.122, 15.816], [5.483, 9.368, 18.386], [3.91, 7.632, 17.978], [8.396, 9.263, 16.136], [4.054, 0.88, 12.045], [0.739, 1.308, 12.823], [4.147, 0.579, 18.152], [4.569, 0.676, 13.262], [10.464, 5.866, 17.129], [2.111, 3.538, 13.275], [2.561, 0.062, 14.742], [10.287, 0.226, 15.642], [2.876, 0.326, 11.594], [4.182, 3.928, 18.212], [3.47, 9.982, 15.571], [9.217, 4.024, 17.862], [2.612, 4.8, 13.539], [5.926, 9.404, 16.381], [0.588, 9.966, 16.407], [0.147, 2.231, 17.364], [7.535, 7.452, 14.367], [3.47, 7.428, 15.484]]}, "structure_after_r2SCAN": {"cell_angstrom": [10.5, 10.5, 29.0], "elements": "O O O O O Si Si O Si Si Si O Si Si O O O Si O Si Si O O Si Si Si O O O O O Si O O O O O O O O Si O O O Si O O O O O O O O Si O O O Si Si O Si Si Si O Si O Si O O O O O Hf O O O Hf O Hf O O O O O O O Hf O O O Hf Hf O O O O Hf O O O O O O Hf Hf O Hf O Hf O O Hf O O Hf Hf O O Hf O Hf O Hf O Hf O Hf O O Hf O Hf O O Hf O O O O O O O Hf Hf O La B O O O La O B O O O O O B O B La O La", "tags": "10101100000011110010110100110001001100111010000101011100101101001011011021122222121211221221222121211111111222211122211221121112221212122121121111111111111111111111", "positions_angstrom": [[9.609, 7.41, 10.459], [6.463, 9.793, 5.204], [3.457, 5.337, 12.583], [7.145, 3.904, 5.585], [4.728, 4.204, 10.417], [9.263, 0.804, 8.939], [5.062, 9.721, 6.042], [4.737, 3.018, 6.128], [2.286, 0.317, 6.122], [1.471, 7.931, 7.39], [6.609, 5.971, 8.477], [3.157, 4.156, 7.858], [8.339, 5.571, 13.98], [8.75, 6.108, 10.823], [1.166, 8.155, 8.979], [7.651, 4.138, 14.254], [5.326, 6.929, 8.102], [5.747, 4.28, 6.32], [9.559, 6.036, 14.898], [3.699, 2.698, 7.318], [0.11, 8.676, 10.099], [2.512, 5.524, 10.062], [3.79, 0.089, 5.486], [1.456, 2.167, 14.008], [8.681, 3.822, 6.153], [6.807, 9.943, 8.471], [9.684, 9.897, 9.58], [6.986, 7.956, 11.937], [4.597, 8.189, 5.932], [6.177, 4.528, 7.87], [0.676, 4.201, 8.497], [4.198, 2.647, 10.057], [8.748, 3.639, 7.772], [8.982, 10.395, 5.265], [0.564, 2.765, 15.177], [7.083, 6.336, 10.056], [1.889, 9.407, 6.833], [8.011, 6.479, 7.756], [9.731, 2.18, 9.677], [7.614, 0.763, 8.943], [2.162, 4.225, 9.146], [4.516, 2.015, 8.536], [5.009, 8.095, 13.646], [9.978, 0.842, 7.481], [9.97, 1.032, 5.865], [5.452, 10.163, 7.581], [8.366, 7.775, 5.442], [2.554, 2.892, 10.007], [2.732, 6.909, 7.138], [0.845, 9.287, 11.371], [0.962, 0.732, 5.257], [2.051, 9.516, 13.578], [4.828, 1.702, 11.174], [1.637, 10.374, 12.281], [9.45, 2.54, 5.506], [2.49, 1.681, 6.995], [4.704, 6.878, 10.813], [7.912, 9.303, 5.783], [6.09, 7.679, 10.666], [6.337, 8.923, 9.669], [9.066, 6.73, 6.497], [3.85, 5.468, 11.035], [4.341, 6.862, 6.793], [4.889, 5.607, 5.888], [6.588, 8.067, 13.526], [9.337, 5.275, 5.815], [9.734, 3.67, 9.035], [7.254, 9.405, 14.154], [0.046, 7.358, 6.827], [8.624, 5.731, 12.34], [9.168, 4.78, 10.048], [7.828, 9.237, 7.417], [9.946, 8.331, 21.982], [4.502, 1.266, 19.838], [4.193, 4.874, 19.724], [0.559, -0.419, 21.703], [7.277, 6.581, 23.073], [6.126, 1.331, 23.513], [4.687, 1.329, 21.993], [3.318, 8.323, 23.455], [9.507, 6.772, 17.734], [0.874, 4.832, 23.518], [9.629, -0.897, 17.823], [6.127, 4.834, 23.513], [7.051, -0.424, 17.714], [7.256, 8.368, 19.596], [7.278, 3.082, 23.078], [3.317, 4.826, 23.466], [1.99, 8.382, 19.826], [0.559, 3.079, 21.706], [9.943, 1.331, 21.985], [3.177, 6.715, 19.446], [3.281, -0.42, 21.508], [5.806, 3.079, 21.697], [3.318, 1.322, 23.472], [2.343, 5.286, 14.682], [9.945, 4.831, 21.981], [7.043, 3.412, 17.303], [0.874, 1.328, 23.522], [0.871, 7.953, 16.239], [5.21, 4.878, 15.925], [4.512, 8.327, 19.816], [1.625, 6.287, 18.326], [5.413, -0.393, 14.968], [3.158, 2.932, 19.314], [7.227, 1.49, 19.366], [0.54, 8.036, 18.456], [5.808, 6.577, 21.687], [4.689, 4.827, 21.992], [3.284, 6.567, 21.507], [8.565, 1.335, 23.45], [8.299, 6.498, 19.381], [2.592, 1.144, 14.649], [5.803, 1.398, 15.809], [2.026, 6.576, 23.092], [2.025, 3.076, 23.098], [8.534, 3.081, 21.494], [6.881, 6.596, 17.812], [5.63, 4.944, 18.083], [8.534, -0.415, 21.493], [7.275, -0.418, 23.076], [9.686, 1.332, 19.751], [3.094, -0.422, 19.366], [8.565, 8.332, 23.443], [5.744, 1.257, 18.099], [2.019, 1.228, 19.324], [8.397, -0.367, 19.34], [3.282, 3.069, 21.514], [0.875, 8.329, 23.52], [4.691, 8.328, 21.984], [1.798, 9.611, 17.601], [2.026, -0.423, 23.094], [1.9, 3.454, 17.936], [0.562, 6.582, 21.698], [8.528, 3.172, 19.304], [6.126, 8.331, 23.506], [8.566, 4.835, 23.445], [9.717, 8.224, 19.937], [8.536, 6.579, 21.491], [7.069, 4.734, 19.507], [9.617, 4.879, 19.872], [5.804, -0.419, 21.691], [6.34, 3.364, 15.542], [5.827, 8.398, 18.142], [4.351, 6.729, 17.775], [8.89, 8.278, 15.969], [4.241, 0.749, 12.015], [0.843, 1.217, 12.767], [4.514, -0.375, 17.906], [4.875, 0.363, 13.125], [10.996, 4.875, 16.628], [2.293, 3.362, 13.212], [2.626, -0.231, 14.576], [10.997, -0.28, 15.642], [3.017, 0.298, 11.526], [4.646, 3.008, 17.95], [3.483, 9.599, 15.384], [9.607, 3.234, 17.642], [2.636, 4.642, 13.551], [5.76, 8.444, 16.088], [1.133, 9.305, 16.373], [0.508, 1.412, 17.471], [7.254, 6.782, 14.258], [3.856, 6.999, 15.423]]}, "run_times": ["melt and quench of 2 cells with the learned potential PET-MAD, 64 runs (164 atoms): 2,577 to 6,967 s each on 4 vCPUs (AMD EPYC, Intel Xeon).", "r²SCAN relaxation, 128 runs (164 atoms): 108 to 1,309 s each on 16 vCPUs (AMD EPYC, Intel Xeon).", "HSE06 single point, 4 runs (164 atoms): 462 to 639 s each on 16 vCPUs (AMD EPYC)."]}